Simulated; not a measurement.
{"formula": "La2MgTiO6", "space_group": "P2_1/c", "property": "the gap in a hybrid made for molecules, with unscreened exchange at long range", "method": {"name": "a long-range corrected hybrid, starting from the crystal as relaxed in r²SCAN", "program": "dft", "settings": {"hybrid": "CAM-B3LYP"}, "run_in": "CAM-B3LYP", "as_run": ["The DFT code calculated the crystal as relaxed in r²SCAN, with no atom moved, in CAM-B3LYP, which has 19% exact exchange at short range and 65% at long range, with parameters fitted to molecules."], "in_general": "CAM-B3LYP (Yanai et al., 2004) and LC-ωPBE (Vydrov and Scuseria, 2006) lack a crystal's screening. Spin–orbit coupling and zero-point motion are left out. Allowing for those, in our tests CAM-B3LYP's gaps were 1 to 3 eV too wide in semiconductors and main-group oxides, and LC-ωPBE's 4 to 5, reaching 5 and 7 with partly filled d shells. CAM-B3LYP was within about 1 eV in alkali halides and alkaline-earth fluorides. The DFT code gives the levels and the moments. Our own scripts find the band edges, taking levels between the k-mesh's points from a like hybrid of shorter range."}, "notes": ["The DFT code calculated the crystal as relaxed in r²SCAN, with no atom moved, in CAM-B3LYP, which has 19% exact exchange at short range and 65% at long range, with parameters fitted to molecules."], "values": {"band_gap_by_CAM-B3LYP_in_eV": 8.1}, "structure": {"cell": {"a": 5.558, "b": 5.588, "c": 9.624, "beta": 125.19}, "sites": [["La", "4e", 0.2562, 0.0323, 0.7495], ["Mg", "2a", 0, 0, 0], ["Ti", "2d", 0.5, 0, 0.5], ["O", "4e", 0.1795, 0.0172, 0.257], ["O", "4e", 0.2632, 0.7084, 0.0403], ["O", "4e", 0.3342, 0.221, 0.042]], "relaxed_in": "r²SCAN", "starting_structure": "a measured one from the Crystallography Open Database"}, "notes_on_the_results": {"notes": ["Band gap (CAM-B3LYP): 8.10 eV, direct, at Γ. r²SCAN's own gap is 3.68 eV, and direct."]}, "run_times": {"this_calculation": ["CAM-B3LYP single point (20 atoms, 24 k-points): 2.7 min on 16 vCPUs (Intel Xeon).", "The DFT code, double-range-separated hybrid single point with band energies (20 atoms, 24 k-points, bands at 6 k-points): 2.5 min on 16 vCPUs (Intel Xeon).", "Together these used 82 vCPU-minutes."]}}